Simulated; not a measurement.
{"formula": "Sc12Co5Sn", "space_group": "Immm", "property": "magnetic ground state among collinear orders", "method": {"name": "r²SCAN", "program": "dft", "known_error": "On metals of V to Ni other than oxides and halides in our tests, it told rightly whether a magnet has a net moment or is an antiferromagnet in 82 of 96, made strong magnets' net moments 14% too large on average, and gave moments to 13 of 22 that have no magnetic order. Its competing phases and elements may have used any of our builds. Put on one zero, their energies agreed within 0.13 meV per atom in nine of ten, but about one magnetic run in fifty ended in another state."}, "notes": ["The moments are spins alone, and a site's is that within a sphere whose radius is about 0.4 of its atom's shortest bond.", "A label such as Sc1 counts that element's sites, in the structure's order.", "The values with spin–orbit coupling rest on a further run, with no atom moved and the spins started along c. All the others leave it out.", "The polarisation is averaged over about 0.1 eV.", "Moments that are too large can reverse the polarisation's sign, as they do in iron.", "In our tests r²SCAN made most magnetic metals' net moments too large, a few by over half. A weak moment can be several times too large, and even a large one may not be real."], "caution": "Some of these results are doubtful; see the notes after them.", "values": {"magnetic_order": "ferrimagnetic", "kind_of_order_is_decided_in_this_method": false, "net_moment_μB_per_formula_unit": 0.44, "magnetisation_T": 0.014, "site_moments_μB": {"Sc1": -0.08, "Sc2": -0.14, "Sc3": -0.08, "Co1": 1.33, "Co2": 0.71, "Co3": 0.29}, "spin_polarisation_at_fermi_level_percent": 28, "with_spin_orbit": {"sizes_of_spin_moments_μB": {"Co": {"from": 0.29, "to": 1.34}}, "net_spin_moment_μB_per_formula_unit": 0.45}, "without_it_on_the_same_k_points": {"sizes_of_spin_moments_μB": {"Co": {"from": 0.3, "to": 1.35}}, "net_spin_moment_μB_per_formula_unit": 0.45}, "list_of_orders": [{"order": "parallel spins on Co1 and Co2", "energy_meV_per_magnetic_atom": 0}, {"order": "spins opposed in none of the Co2–Co2 pairs at 2.25 Å, all of the Co1–Co3 pairs at 4.49 Å and all of the Co1–Co2 pairs at 6.43 Å", "energy_meV_per_magnetic_atom": 1.9}, {"order": "spins opposed in none of the Co2–Co2 pairs at 2.25 Å and half of the Co1–Co2 pairs at 6.43 Å (0.7 to 1.3 μB on only 3/5 of the Co)", "energy_meV_per_magnetic_atom": 2.7}]}, "structure": {"cell": {"a": 8.745, "b": 8.716, "c": 9.197}, "sites": [["Sc", "8l", 0, 0.3015, 0.3118], ["Sc", "8m", 0.1996, 0, 0.2194], ["Sc", "8n", 0.1849, 0.2804, 0], ["Co", "2a", 0, 0, 0], ["Co", "4e", 0.3712, 0, 0], ["Co", "4j", 0.5, 0, 0.3832], ["Sn", "2c", 0.5, 0.5, 0]], "relaxed_in": "r²SCAN", "starting_structure": "a calculated one from the Alexandria database"}, "ground_state": {"method": "r²SCAN", "program": "dft", "energy_above_hull_meV_per_atom": 0}, "notes_on_the_results": {"notes": ["By their coarse meshes of k-points, the list's energies can be several meV off.", "The magnetic order is undecided, since the lowest states are too close to rank with confidence. One of them has opposed spins and no net moment, and the values are for another. The sites' moments are largely cancelled by an opposed spin that is spread over the other atoms and between them.", "This is the lowest state found from 23 collinear starts. The list's distances and energies, per magnetic atom, are from rougher runs with fewer k-points, on the structure relaxed from parallel spins. With the full k-points, and relaxed only where that promised a gain, the best other state whose large spins aren't parallel lies 1.5 meV per magnetic atom higher. The list leaves out further states, from +10.4 up. The atoms that count as magnetic here are 3/5 of the Co."]}}